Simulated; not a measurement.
{"formula": "YRh4B4", "space_group": "P4_2/nmc", "property": "a calculation that gave no result", "of": {"calculation": "a search for hops in a learned potential", "settings": {"ion": "B", "by": "interstitial"}}, "method": {"name": "a search for hops in a learned potential, for the crystal as relaxed in r²SCAN", "program": "UPET 0.3.1, and the DFT code"}, "notes": ["The remaining notes are on the crystal's structure and ground state.", "A real form can lie above another if it is made at high pressure or temperature. DFT can also misrank two forms, as r²SCAN puts rutile above anatase, and hcp Co above bcc."], "caution": "The crystal's structure or ground state is in some doubt; see the notes after the results.", "structure": {"origin_choice": 2, "cell": {"a": 5.309, "c": 7.416}, "sites": [["Y", "2a", 0.75, 0.25, 0.75], ["Rh", "8g", 0.25, 0.5016, 0.6047], ["B", "8g", 0.25, 0.0799, 0.9003]], "relaxed_in": "r²SCAN", "starting_structure": "a measured one from the Crystallography Open Database"}, "ground_state": {"method": "r²SCAN", "program": "dft", "energy_above_hull_meV_per_atom": 19, "magnetic_order": "none"}, "notes_on_the_results": {"notes": ["No barrier is given for interstitial B in all three directions, since the search in the learned potential failed to reach the saddle of a hop that may decide the barrier, and a second search, in PET-OMat, gave no sound path either. So DFT had no sound path to calculate. The search ran in the learned potential PET-MAD, in a supercell of 72 atoms that repeats every 10.6 Å, with the crystal's lattice held. The interstitial and its saddles were then relaxed again in a cell of 288 atoms (15.0 Å), whose energies are given. The interstitial is a pair of B atoms 1.70 Å apart that share one B site. Energies are counted from the interstitial's lowest form. The lowest hops are one in which 3 atoms move together, by 1.10, 0.82 and 0.82 Å, with its saddle at 0.07 eV; one in which the interstitial only turns in place, 2 atoms moving by 1.15 and 0.77 Å, at 0.12 eV (0.28 in the smaller cell); one in which 3 atoms move together, by 0.82, 0.82 and 0.79 Å, at 0.21 eV; one in which 4 atoms move together, by 2.36, 1.50, 0.91 and 0.82 Å, at 0.56 eV; one in which 3 atoms move together, by 1.60, 0.91 and 0.91 Å, at 0.58 eV. Of 33 candidate hops, 13 were followed to a saddle, and 3 of those proved to be several hops in a row. The search dropped 2 of the 33 beforehand, for lying over about 5 eV halfway or for sliding to another resting place. As the potential relaxes them, without DFT, the hops that it followed to a saddle cross the crystal in all three directions at 0.95 eV, which is at best an upper limit. That figure doesn't count as a value. Halfway along, and roughly relaxed by the potential in the smaller cell, 2 hops whose saddles weren't reached lie at 0.60 eV and 1.00 eV. The search broke down there, so that is no result. Their bands had their highest images at 37.40 eV and 1.62 eV when given up, which is no result either. The search was then repeated with PET-OMat as the potential. As the potential relaxes them, without DFT, the hops that it followed to a saddle cross the crystal in all three directions at 1.04 eV, which is at best an upper limit. That figure doesn't count as a value. Halfway along, and roughly relaxed by the potential in the smaller cell, 2 hops whose saddles weren't reached lie at 0.04 eV and 0.11 eV. The search broke down there, so that is no result. Their bands had their highest images at 43.50 eV and 22.92 eV when given up, which is no result either. Every barrier, place, length and energy here, but the perfect crystal's, comes from structures that the learned potential relaxed and DFT didn't. Fixed settings of the search for hops, unless a run says otherwise: BFGS relaxes the defect's forms to 0.015 eV/Å or for 150 steps, whichever comes first. Each hop is first relaxed halfway along, in up to 5 of the roomiest ways past the atoms in between. Only hops that may bear on a barrier, and a few more, get a band, by one of those ways. Another way gets one only if its middle lies below that band's top, so a lower way can be missed. A band starts with 5 to 9 images between its ends, and has springs of 1 eV/Å² and the improved tangent. FIRE moves it to 0.3 eV/Å or for 25 steps, and then, with its top image climbing and looser limits for the others, to 0.04 eV/Å or for 80 steps. A band that passes a resting place is split there. A top image that hasn't settled is then moved on its own, by BFGS. A hop is given up if its ends relax to other places, if over 0.12 eV/Å is left on its top image, or if an atom jumps over 2.2 Å between images. In a larger cell BFGS relaxes each form and saddle to 0.01 eV/Å or for 110 steps, with a saddle kept from moving along its unstable mode, or along its band if none is found. It counts as lost there if its fastest atom's distance to one of its 4 nearest neighbours changes by over 0.3 Å. Any band still running 120 minutes into the search is stopped, and so is any relaxation at 180 minutes. Fixed settings of the denser bands in PET-MAD: up to 12 hops that still have no saddle, and may decide the easiest path or the barrier that was asked for, get such bands from two starts, and keep the lower. Those have 7 to 35 images between their ends, whatever number the run has set, and springs of 5 eV/Å². FIRE moves them whole for up to 250 steps, and only then do their top images climb, by BFGS. They are given up 220 minutes into the search, and in this potential the search's other two limits on time are 180 minutes longer than usual. In the supercell the potential has 0.63 eV for the saddle that limits its own easiest path, and on the same structures, with no atom moved, a second potential, PET-OMat, has 0.58 eV.", "The remaining notes are on the crystal's structure and ground state.", "Another structure of this formula, one built by analogy with a form of YIr₄B₄, in space group P4_2/n, lies 13 meV per atom below the crystal."]}, "run_times": {"this_calculation": ["The learned potential PET-MAD, relaxations and nudged elastic bands for an interstitial's hops, then single points of the smaller cell in PET-OMat (73 atoms, at least 13 paths, minima and saddles relaxed again with 289 atoms): 4.8 h on 16 vCPUs (AMD EPYC).", "The learned potential PET-OMat, relaxations and nudged elastic bands for an interstitial's hops, then single points of the smaller cell in PET-MAD (73 atoms, at least 7 paths, minima and saddles relaxed again with 289 atoms): 4.4 h on 16 vCPUs (AMD EPYC).", "Together these used 148 vCPU-hours."]}}